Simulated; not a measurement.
{"formula": "Sr2Al2O5", "space_group": "Ima2", "property": "surface energy and band edges", "of": {"face": "(1 0 1)", "terminations": ["Al, with O at 0.43 Å and Sr at 0.59 Å beneath it as cut", "Sr, with O at 0.22 Å, Al at 0.59 Å, 2 O at 0.72 Å and O at 1.33 Å beneath it as cut"]}, "method": {"name": "r²SCAN on a slab", "program": "dft"}, "notes": ["The cut breaks 18.2 Sr–O (2.52 to 2.83 Å) and 9.1 Al–O (1.75 to 2.12 Å) bonds per nm², for the two new faces together.", "The slab's two sides differ, so its energy and stress are their means, and any pair of numbers is in the order of the terminations.", "The slab is bare and stoichiometric. A learned potential (PET-OMat) chose its cut.", "The remaining notes are on the crystal's structure and ground state.", "The gap in r²SCAN is typically 20 to 30% too narrow, by our tests."], "caution": "Some of these results are doubtful; see the notes after them.", "values": {"mean_surface_energy_J_per_m2": null, "ionisation_energy_eV": null, "electron_affinity_eV": null}, "structure": {"cell": {"a": 14.867, "b": 5.547, "c": 5.423}, "sites": [["Sr", "8c", 0.1116, 0.0122, 0], ["Al", "4a", 0, 0, 0.4963], ["Al", "4b", 0.25, 0.572, 0.0237], ["O", "4b", 0.25, 0.6739, 0.33], ["O", "8c", 0.0072, 0.7478, 0.2474], ["O", "8c", 0.1414, 0.0489, 0.4858]], "relaxed_in": "r²SCAN", "starting_structure": "a calculated one from the Alexandria database", "slab": {"atoms": 72, "thickness_A": 20.4, "surface_cell": {"a": 5.55, "b": 8.38, "gamma": 109.3}}}, "ground_state": {"method": "r²SCAN", "program": "dft", "energy_above_hull_meV_per_atom": 52, "magnetic_order": "none"}, "notes_on_the_results": {"notes": ["As cut, the slab has an electric field inside, from a polar cut or from charge that passes between its sides, and it wasn't relaxed. Another termination of this face needn't have one. Such a field tilts a slab's levels, and makes its energy depend on its thickness. So its figures are unreliable, and none is given as a value."], "on_the_method": {"known_error": "None applies, since it gives no value."}}, "run_times": {"this_property": ["The learned potential PET-OMat, first guess at the structure, which DFT may not use (18 atoms): 10 s on 4 vCPUs (AMD EPYC).", "The learned potential PET-OMat, screening and relaxations of candidate slabs, 5 runs (at most 128 atoms): from 1.7 min (1 face) to 7.9 min (12 faces) on 16 vCPUs, summing to 18 min.", "r²SCAN single point, 18 runs: from 20 s (72 atoms, 4 k-points, cell with vacuum) to 5.1 min (36 atoms, 455 k-points) on 16 vCPUs, summing to 37 min.", "r²SCAN single point, 3 runs (18 atoms): from 15 s (4×4×4 k-mesh) to 24 s (60 k-points) on 4 vCPUs (AMD EPYC), summing to 58 s.", "r²SCAN single point, 3 runs: from 21 s (36 atoms, 30 k-points) to 2.7 min (18 atoms, 900 k-points) on 4 vCPUs (Intel Xeon), summing to 3.5 min.", "r²SCAN single point (72 atoms, 6 k-points, cell with vacuum): 29 s on 16 vCPUs (AMD EPYC).", "r²SCAN relaxation in a fixed cell (72 atoms, 4 k-points, cell with vacuum, 6 steps): 86 s on 4 vCPUs (Intel Xeon 6975P-C).", "r²SCAN relaxation in a fixed cell (108 atoms, 4 k-points, cell with vacuum, 8 steps): 2.5 min on 16 vCPUs (Intel Xeon).", "r²SCAN single point with band energies (108 atoms, 6 k-points, bands at 17 k-points, cell with vacuum): 1.9 min on 16 vCPUs (AMD EPYC).", "r²SCAN single point with band energies, 2 runs (18 atoms, 32 k-points, bands at 1 k-point): 8 to 12 s each on 4 vCPUs (AMD EPYC).", "HSE06 single point (18 atoms, 32 k-points): 20 s on 16 vCPUs (Intel Xeon).", "HSE06 single point (72 atoms, 4 k-points, cell with vacuum): 69 s on 16 vCPUs (AMD EPYC).", "Together these used 17 vCPU-hours.", "These runs were for 6 cuts of its faces together."]}}